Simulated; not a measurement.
{"material": "Ti₃Cu₄ on AlGaSb₂(001)", "family": "metallic compounds on III–V and II–VI semiconductors", "design": {"semiconductor": "AlGaSb2", "face": "(001)", "contact": "Ti3Cu4"}, "name": "Ti₃Cu₄ on AlGaSb₂(001)", "semiconductor": "AlGaSb2", "semiconductor_face": "(001)", "contact": "Ti3Cu4", "contact_structure": "relaxed from COD 1525233", "contact_space_group": "I4/mmm", "spin": "none, so any magnetic order is left out", "terminating_element": null, "segregated_element": null, "method": "Periodic cells of alternating semiconductor and contact, each with two interfaces and its own orientation of the contact, which takes the strain. The learned potential PET-MAD chose each cell's endings and arrangement. Our DFT code then relaxed all but the semiconductor's middle in r²SCAN (with that build's own PAW datasets, at 480 eV). That build's own runs of the bulk crystals set its energies and levels against tables of the crystals' lattices, energies of formation and HSE06 band edges. Those tables and the comparison with measurements were made beforehand, with older builds of our DFT code. A barrier joins r²SCAN's Fermi level to the bulk's HSE06 band edges through the electrostatic potential in that middle, with spin–orbit coupling in the valence edge. It and the interface energy are means of the cell's two interfaces. The interface energy is against the bulk semiconductor and the strained contact, whose strain energy is the learned potential's, at the chemical potentials given, which are in the middle of any range that is left free, and against the pure element for any added atoms. That with no reservoir has each cell at the potentials that favour it least, of those that the two crystals allow with the difference between the two mixed elements held as given. A relaxation has settled once its forces are under 0.12 eV/Å and the next step promises under 0.03 eV, or once they are under 0.35 eV/Å and two steps have gained under 0.03 eV.", "check_against_measurements": {"summary": "This method failed its comparison with measurements on such contacts. Against 47 published barriers of cleanly laid contacts on III–V crystals, nearly all pure metals and two on an antimony-covered face, it was 0.30 eV off (root mean square), and 0.19 eV too low on average. The difference between two contacts on one crystal was 0.22 eV off, which is worse than the 0.17 eV of predicting none, though the difference between two semiconductors under one metal did beat that. These compounds, the ordered alloys and interface energies are unchecked. So these values are this method's, and aren't known to be a real contact's.", "properties": {}}, "notes": ["every interface is clean and at 0 K; the search lets the outer 3 to 4 Å of each crystal mix, which for a reactive metal can take up most or all of the contact, as that may be only 11 Å thick", "the search is short and can miss the lowest arrangement, and the barriers have no image lowering or band bending", "the k-mesh is shifted to leave out the zone's centre, so states at a band's very edge aren't sampled; a negative barrier means that the Fermi level lies in the band, and its size is rough", "VASP supplied the band edges' small steps from the k-mesh to the true extrema, and the spin–orbit shift", "the two mixed elements' chemical potentials differ as the energies of formation of AlSb and GaSb do, or as nearly as the contact allows", "AlGaSb₂ is an ordered crystal, which stands for the alloy with equal parts", "a parent compound's calculated gap is 0.2 to 0.4 eV too narrow, so this crystal's is probably narrower than the real alloy's"], "caution": "Some of these results are doubtful; see the notes after them.", "electron_barrier_eV": 0.25, "hole_barrier_eV": 0.6, "hse06_band_gap_eV": 0.85, "interface_energy_J_per_m2": 0.41, "interface_energy_with_no_reservoir_J_per_m2": 0.8, "values_are": "means over the cells", "cells_without_a_result": 0, "barrier_standard_error_eV": 0.14, "barrier_standard_error_is": "from the 0.14 eV by which such a contact's cells usually scatter", "chemical_potentials_against_the_elements_eV": {"Al": -0.3, "Ga": -0.23, "Sb": -0.23, "Ti": -0.16, "Cu": -0.12}, "cells": [{"contact_face": "(001)", "contact_strains_percent": [-1.1, -1.1], "area_angstrom2": 38.0, "formula": "Al7Cu16Ga8Sb16Ti22", "electron_barrier_eV": 0.25, "hole_barrier_eV": 0.6, "interface_energy_J_per_m2": 0.41, "rough_electron_barriers_at_the_semiconductors_upper_and_lower_faces_from_the_field_in_its_middle_eV": [0.34, 0.15], "depth_of_the_deepest_atom_whose_bonding_differs_from_the_bulks_angstrom": 6.2, "k_mesh": [4, 4, 1], "largest_force_eV_per_angstrom": 0.066, "relaxation_settled": true, "thickest_mixed_layer_angstrom": 1.7, "contact_atoms": 38, "contact_atoms_over_3.6_angstrom_from_the_semiconductors": 26, "structure_from_the_learned_potential": {"lattice_angstrom": [[4.358, 4.358, 0.0], [-4.358, 4.358, 0.0], [0.321, -0.045, 37.3]], "species": ["Cu", "Cu", "Cu", "Cu", "Ti", "Ti", "Ti", "Ti", "Ti", "Ti", "Ti", "Ti", "Sb", "Sb", "Ti", "Ga", "Ga", "Sb", "Sb", "Al", "Al", "Sb", "Sb", "Ga", "Ga", "Sb", "Sb", "Al", "Al", "Sb", "Sb", "Ga", "Ga", "Sb", "Sb", "Al", "Al", "Sb", "Sb", "Ga", "Ti", "Sb", "Al", "Ga", "Sb", "Ti", "Ti", "Ti", "Ti", "Ti", "Ti", "Ti", "Ti", "Cu", "Cu", "Cu", "Cu", "Cu", "Cu", "Cu", "Cu", "Ti", "Ti", "Ti", "Ti", "Cu", "Cu", "Cu", "Cu"], "cartesian_positions_angstrom": [[0.03, 4.363, -14.559], [4.334, 4.363, -14.559], [2.182, 6.512, -14.558], [2.181, 2.21, -14.557], [-2.178, 4.36, -13.137], [0.002, 6.54, -13.136], [0.001, 2.182, -13.134], [2.182, 4.361, -13.007], [-0.053, 4.361, -11.347], [-4.304, 4.36, -11.342], [-2.176, 6.498, -11.307], [-2.179, 2.224, -11.304], [0.005, 2.188, -9.423], [-0.001, 6.535, -9.423], [2.18, 4.362, -9.231], [0.039, 0.003, -7.702], [-0.035, 4.364, -7.694], [2.179, 4.358, -6.152], [-2.179, 4.358, -6.152], [2.179, 2.179, -4.608], [2.179, 6.537, -4.608], [0.0, 6.537, -3.064], [0.0, 2.179, -3.064], [0.0, 0.0, -1.532], [0.0, 4.358, -1.532], [2.179, 4.358, 0.0], [-2.179, 4.358, 0.0], [2.179, 2.179, 1.544], [2.179, 6.537, 1.544], [0.0, 6.537, 3.088], [0.0, 2.179, 3.088], [0.0, 0.0, 4.62], [0.0, 4.358, 4.62], [2.179, 4.358, 6.152], [-2.179, 4.358, 6.152], [2.15, 2.128, 7.696], [2.147, 6.586, 7.716], [-0.017, 6.539, 9.259], [0.017, 2.231, 9.3], [2.771, 4.378, 9.641], [0.363, 4.409, 10.952], [-2.1, 4.308, 12.048], [0.293, 2.041, 12.358], [0.306, 6.588, 12.466], [2.623, 4.302, 12.511], [0.202, 4.293, 14.054], [-1.854, 6.378, 14.203], [-1.86, 2.235, 14.206], [-3.931, 4.33, 14.242], [2.478, 4.309, 15.866], [0.32, 2.155, 15.939], [0.321, 6.471, 15.938], [-1.84, 4.312, 16.068], [-4.079, 4.314, 17.384], [-1.857, 6.536, 17.4], [-1.86, 2.09, 17.399], [0.367, 4.314, 17.428], [0.321, 2.132, 18.665], [-1.86, 4.315, 18.675], [2.507, 4.314, 18.682], [0.322, 6.499, 18.664], [-1.858, 2.137, 20.074], [-4.036, 4.316, 20.073], [0.321, 4.316, 20.079], [-1.858, 6.494, 20.075], [0.323, 2.137, 21.468], [-1.856, 4.315, 21.482], [2.504, 4.315, 21.472], [0.323, 6.497, 21.468]]}, "structure_relaxed_in_r2scan": {"lattice_angstrom": [[4.358, 4.358, 0.0], [-4.358, 4.358, 0.0], [0.311, -0.051, 37.22]], "species": ["Cu", "Cu", "Cu", "Cu", "Ti", "Ti", "Ti", "Ti", "Ti", "Ti", "Ti", "Ti", "Sb", "Sb", "Ti", "Ga", "Ga", "Sb", "Sb", "Al", "Al", "Sb", "Sb", "Ga", "Ga", "Sb", "Sb", "Al", "Al", "Sb", "Sb", "Ga", "Ga", "Sb", "Sb", "Al", "Al", "Sb", "Sb", "Ga", "Ti", "Sb", "Al", "Ga", "Sb", "Ti", "Ti", "Ti", "Ti", "Ti", "Ti", "Ti", "Ti", "Cu", "Cu", "Cu", "Cu", "Cu", "Cu", "Cu", "Cu", "Ti", "Ti", "Ti", "Ti", "Cu", "Cu", "Cu", "Cu"], "cartesian_positions_angstrom": [[0.031, 4.366, -14.503], [4.323, 4.368, -14.505], [2.184, 6.503, -14.508], [2.182, 2.208, -14.508], [-2.18, 4.359, -13.124], [0.002, 6.542, -13.071], [0.002, 2.183, -13.068], [2.18, 4.36, -12.977], [-0.083, 4.363, -11.331], [-4.272, 4.36, -11.326], [-2.175, 6.469, -11.292], [-2.179, 2.252, -11.292], [0.002, 2.186, -9.45], [0.001, 6.536, -9.444], [2.178, 4.361, -9.199], [0.06, 0.004, -7.715], [-0.058, 4.36, -7.708], [2.179, 4.358, -6.152], [-2.179, 4.358, -6.152], [2.179, 2.179, -4.608], [2.179, 6.537, -4.608], [0.0, 6.537, -3.064], [0.0, 2.179, -3.064], [0.0, 0.0, -1.532], [0.0, 4.358, -1.532], [2.179, 4.358, 0.0], [-2.179, 4.358, 0.0], [2.179, 2.179, 1.544], [2.179, 6.537, 1.544], [0.0, 6.537, 3.088], [0.0, 2.179, 3.088], [0.0, 0.0, 4.62], [0.0, 4.358, 4.62], [2.179, 4.358, 6.152], [-2.179, 4.358, 6.152], [2.201, 2.128, 7.697], [2.167, 6.589, 7.725], [0.018, 6.699, 9.252], [0.072, 2.227, 9.326], [2.672, 4.419, 9.492], [0.342, 4.522, 10.85], [-2.086, 4.274, 12.09], [0.286, 2.069, 12.234], [0.298, 6.534, 12.59], [2.584, 4.266, 12.433], [0.222, 4.231, 14.109], [-1.909, 6.386, 14.21], [-1.825, 2.197, 14.217], [-4.002, 4.398, 14.238], [2.474, 4.303, 15.918], [0.31, 2.142, 16.026], [0.31, 6.481, 15.916], [-1.87, 4.304, 16.036], [-4.084, 4.297, 17.397], [-1.839, 6.502, 17.407], [-1.889, 2.094, 17.406], [0.328, 4.342, 17.421], [0.316, 2.136, 18.669], [-1.879, 4.3, 18.667], [2.487, 4.298, 18.668], [0.316, 6.503, 18.671], [-1.866, 2.126, 20.059], [-4.051, 4.314, 20.061], [0.31, 4.317, 20.064], [-1.866, 6.484, 20.059], [0.315, 2.139, 21.444], [-1.872, 4.303, 21.443], [2.487, 4.303, 21.44], [0.316, 6.496, 21.446]]}}], "notes_on_the_results": {"notes": ["in its cell the two crystals have mixed, so the interface isn't abrupt: the barrier there is that of the mixed layer found, and not of the contact's own crystal and face, and the interface energy includes the heat of that reaction, as far as this thin cell and short search let it go", "the search could add or remove atoms at the chemical potentials given, as if from a reservoir, and the interface energy includes what that gained; had the two crystals been their only source, with pure elements left over or the alloy's proportions shifted, the same cells would give 0.80 J/m², or less if those elements reacted in turn", "along (001) this ordered alloy is a stack of pure planes, and the search tried only three of each face's four endings, so which parent compound's layer meets the contact, and a surplus of up to a plane, may come from that limit or from only a slight preference"]}, "run_times": ["structure search with the learned potential PET-MAD (69 atoms): 479 s on 16 vCPUs (Intel Xeon).", "r²SCAN relaxation of a contact's cell in our DFT code (69 atoms): 48 s on 16 vCPUs (AMD EPYC).", "r²SCAN single point of a contact's cell in our DFT code (69 atoms): 124 s on 16 vCPUs (Intel Xeon).", "r²SCAN single point of the bulk semiconductor in our DFT code (4 atoms): 7 s on 16 vCPUs (Intel Xeon).", "r²SCAN single points of the bulk references in our DFT code, 5 runs (1 to 7 atoms): 4 to 65 s each on 8 vCPUs (AMD EPYC, Intel Xeon).", "r²SCAN single points of the bulk references in our DFT code, 2 runs (1 to 2 atoms): 5 to 6 s each on 16 vCPUs (AMD EPYC)."]}